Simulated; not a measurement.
{"formula": "Hf2Ti4N3S3", "space_group": "C2/c", "property": "electric field gradients and quadrupole couplings", "method": {"name": "r²SCAN", "program": "dft", "known_error": "In our tests on 74 crystals, 83 quadrupole couplings of various elements lay typically 10% from the measured ones, and within 25% four times in five, though small ones can be far off."}, "notes": ["The gradients are for atoms at rest. Vzz is the tensor's principal value of largest size. A coupling is the size of eQVzz/h, for the isotope's tabulated quadrupole moment Q (Stone, IAEA, INDC(NDS)-0833, 2021). A site's number counts its element's sites in the structure's order.", "Spin–orbit coupling is left out, which can move the gradients at and beside Hf. In our tests it moved some heavy elements' by next to nothing, and Bi's in Bi₂Se₃ by over half."], "values": {"sites": {"Hf": {"Vzz_1e21_V_per_m2": 2.14, "asymmetry": 0.39, "isotope": "177Hf", "quadrupole_coupling_size_MHz": 174, "highest_NQR_line_MHz": 36.7}, "Ti1": {"Vzz_1e21_V_per_m2": 1.23, "asymmetry": 0.3, "isotope": "49Ti", "quadrupole_coupling_size_MHz": 7.35, "highest_NQR_line_MHz": 1.56}, "Ti2": {"Vzz_1e21_V_per_m2": 1.21, "asymmetry": 0.28, "isotope": "49Ti", "quadrupole_coupling_size_MHz": 7.23, "highest_NQR_line_MHz": 1.54}, "N1": {"Vzz_1e21_V_per_m2": -1.03, "asymmetry": 0.13, "Vzz_axis": "towards a neighbouring Hf", "isotope": "14N", "quadrupole_coupling_size_MHz": 0.51, "highest_NQR_line_MHz": 0.4}, "N2": {"Vzz_1e21_V_per_m2": 0.59, "asymmetry": 0.1, "Vzz_axis": "towards a neighbouring Ti", "isotope": "14N", "quadrupole_coupling_size_MHz": 0.293, "highest_NQR_line_MHz": 0.227}, "S1": {"Vzz_1e21_V_per_m2": 3.62, "asymmetry": 0.02, "isotope": "33S", "quadrupole_coupling_size_MHz": 6.08, "highest_NQR_line_MHz": 3.04}, "S2": {"Vzz_1e21_V_per_m2": 3.61, "asymmetry": 0.02, "isotope": "33S", "quadrupole_coupling_size_MHz": 6.05, "highest_NQR_line_MHz": 3.03}}}, "structure": {"cell": {"a": 9.788, "b": 5.655, "c": 11.74, "beta": 106.14}, "sites": [["Hf", "8f", 0.053, 0.086, 0.8993], ["Ti", "8f", 0.1142, 0.4251, 0.0922], ["Ti", "8f", 0.2151, 0.4119, 0.4079], ["N", "4c", 0.25, 0.25, 0], ["N", "8f", 0.0816, 0.2457, 0.5001], ["S", "4e", 0, 0.5678, 0.25], ["S", "8f", 0.174, 0.0915, 0.2496]], "relaxed_in": "r²SCAN", "starting_structure": "a calculated one from the Open Quantum Materials Database"}, "ground_state": {"method": "r²SCAN", "program": "dft", "energy_above_hull_meV_per_atom": 83, "magnetic_order": "none"}, "notes_on_the_results": {"notes": ["By Löwdin's projections, N1's p orbital along the axis of Vzz holds 1.43 electrons, and the two across it 1.40 each on average; N2's p orbital along the axis of Vzz holds 1.40 electrons, and the two across it 1.42 each on average. These counts move charge from anions to cations, so they compare only between sites with like neighbours, and to about 0.03 electron. In our tests an imbalance of under 0.2 electron followed the gradient poorly.", "At Hf, Ti1, Ti2, S1 and S2, a coarser mesh of k-points may change the gradient by up to a quarter, or by 0.04 × 10²¹ V/m² where it is small."]}, "run_times": {"this_property": ["r²SCAN single point with electric field gradients, 2 runs (24 atoms): 47 s (288 k-points) and 73 s (605 k-points) on 16 vCPUs (Intel Xeon).", "r²SCAN single point (24 atoms, 288 k-points): 55 s on 16 vCPUs (Intel Xeon).", "Together these used 47 vCPU-minutes."]}}